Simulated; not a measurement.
{"formula": "Li6CaCl8", "space_group": "Fm-3m", "property": "refractive index and optical absorption", "method": {"name": "r²SCAN by independent particles, moved to HSE06's gap, without excitons, local fields, phonons or spin–orbit coupling", "program": "dft", "known_error": "In our tests on 54 crystals with direct gaps over 1.2 eV, it missed the refractive index measured below the gap by 3% on average, while Abbe numbers were about a quarter too high, and absorption near the edge was often only half the measured."}, "notes": ["The onsets rest on HSE06's gap, which is too narrow in such halides, and leave out excitons, which lower a real edge and so take back part of that error. In our tests on five, that gap lay from 1.5 eV under the measured edge of absorption to 0.3 above it.", "The remaining notes are on the crystal's structure and ground state.", "The gap of a halide in r²SCAN is typically 25 to 35% too narrow, by our tests."], "structure": {"cell": {"a": 10.447}, "sites": [["Li", "24d", 0, 0.25, 0.25], ["Ca", "4a", 0, 0, 0], ["Cl", "8c", 0.25, 0.25, 0.25], ["Cl", "24e", 0.2545, 0, 0]], "relaxed_in": "r²SCAN", "starting_structure": "a calculated one from the Alexandria database"}, "values": {"refractive_index_at_long_wavelengths": 1.71, "electronic_permittivity": 2.91, "refractive_index_at_589_nm": 1.73, "abbe_number": 49, "onset_of_direct_absorption_at_1_per_μm_eV": 7.4, "onset_above_band_gap_eV": 0.01, "onset_of_direct_absorption_at_10_per_μm_eV": 7.62, "direct_absorption_at_589_nm_per_μm": 0, "efficiency_of_an_ideal_solar_cell_0.5_μm_thick_by_direct_absorption_percent": 0.0}, "ground_state": {"method": "r²SCAN", "program": "dft", "energy_above_hull_meV_per_atom": 34, "magnetic_order": "none"}, "notes_on_the_results": {"notes": ["Every transition is moved up by 0.52 eV, which makes the least direct gap 7.39 eV, as in HSE06. That is also its band gap.", "The transition across r²SCAN's least direct gap, at Γ, is allowed: its Kane energy 2|p|²/m is 10.02 eV, as a mean over polarisations. That is summed over the 3 transitions within about 0.03 eV of the lowest. Another strong transition lies only 0.07 eV higher, and isn't counted.", "Up to 14 eV, the mean ε₂, smoothed by 0.1 eV, has peaks of 4.9 at 8.7 eV, 6.5 at 10.1 eV, 5.7 at 11.7 eV and 3.9 at 13.2 eV."]}, "run_times": {"this_property": ["HSE06 single point with band energies (15 atoms, 16 k-points, bands at 2 k-points): 9 s on 16 vCPUs (Intel Xeon).", "r²SCAN single point with independent-particle optics (15 atoms, 4×4×4 k-mesh, 112 bands, k·p interpolation between the k-points): 18 s on 4 vCPUs (AMD EPYC).", "r²SCAN single point with independent-particle optics (15 atoms, 4×4×4 k-mesh, 1 k-point for the optics, 46 empty bands): 10 s on 4 vCPUs (Intel Xeon).", "Together these used 4.3 vCPU-minutes."]}}